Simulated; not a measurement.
{"formula": "KAuSe", "space_group": "Cmcm", "property": "band gap", "method": {"name": "HSE06, without phonons or spin–orbit coupling, but for the values that name the coupling", "program": "dft", "known_error": "In our tests on 150 semiconductors to which it gave 1 to 4 eV, HSE06 missed the measured gap by 0.3 eV on average, and was up to about 1 eV too narrow in ionic ones."}, "notes": ["HSE06's band edges were sought on its k-mesh, at points where the ground state's bands lie at or near their edges, and where its own levels pointed to a narrower gap. So a place that symmetry doesn't fix is usually taken from those bands, and is only rough.", "The change that spin–orbit coupling makes to the gap is from HSE06 made self-consistent with it.", "In our tests on 16 gaps under 4 eV, HSE06 with the coupling was 0.2 eV narrower than measured on average, and it can be 1 eV narrower in an ionic crystal.", "Coordinates of k are in the reciprocal axes of the conventional cell."], "values": {"band_gap_eV": 2.74, "gap_type": "indirect", "valence_top_at": "zone-boundary point k = (0, 1, 0)", "conduction_bottom_at": "near k = (0, 0.15, 0)", "least_direct_gap_eV": 3.08, "least_direct_gap_at": "near k = (0, 0.15, 0)", "band_gap_with_spin_orbit_eV": 2.62, "least_direct_gap_with_spin_orbit_eV": 2.95}, "structure": {"cell": {"a": 6.413, "b": 8.099, "c": 6.593}, "sites": [["K", "4c", 0, 0.3641, 0.25], ["Au", "4a", 0, 0, 0], ["Se", "4c", 0, 0.7785, 0.25]], "relaxed_in": "r²SCAN+rVV10", "starting_structure": "a measured one from the Crystallography Open Database"}, "ground_state": {"method": "r²SCAN+rVV10", "program": "dft", "energy_above_hull_meV_per_atom": 0, "band_gap_eV": 2.19, "band_gap_with_spin_orbit_eV": 2.07, "magnetic_order": "none"}, "run_times": {"this_property": ["HSE06 single point with band energies, 2 runs (6 atoms): 12 s (36 k-points, bands at 2 k-points) and 14 s (64 k-points, bands at 3 k-points) on 16 vCPUs (AMD EPYC).", "HSE06+SOC single point with band energies (6 atoms, 36 k-points, bands at 2 k-points): 80 s on 16 vCPUs (AMD EPYC).", "Together these used 28 vCPU-minutes."]}}